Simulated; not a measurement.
{"formula": "Ta5Nb4Pd2", "space_group": "C2/m", "property": "Bader charges", "method": {"name": "r²SCAN, with Bader's analysis of the density", "program": "our DFT code", "known_error": "In our tests on over 100 crystals, our DFT code's and VASP's mean charges of an element differed by 0.01 e in the median, and by about 0.3 e at most, in perchlorates, where our DFT code's match a calculation with all the electrons."}, "notes": ["Sites are numbered by element in the order of the structure's list, and are given only where an element's atoms differ by 0.05 e or more.", "A Bader charge is not an oxidation state: in a salt it's usually smaller, and in an alloy it also counts how the atoms share the space.", "Our own script averages the atoms' charges, and gives any maximum of the density on a bond between two like atoms of a non-metal or metalloid to those atoms.", "Electrons between the atoms, as in an electride, count as an atom's unless the density has a maximum there.", "The values leave out spin–orbit coupling."], "values": {"mean_charges_e": {"Ta": 0.23, "Nb": 0.35, "Pd": -1.27}, "charges_of_unlike_sites_e": {"Ta1": -0.02, "Ta2": 0.3, "Ta3": 0.28, "Nb1": 0.15, "Nb2": 0.54}, "mean_basin_volumes_Å3": {"Ta": 17.2, "Nb": 16.7, "Pd": 19.7}}, "structure": {"cell": {"a": 17.04, "b": 3.284, "c": 7.162, "beta": 106.49}, "sites": [["Ta", "2a", 0, 0, 0], ["Ta", "4i", 0.2735, 0, 0.366], ["Ta", "4i", 0.3639, 0, 0.8279], ["Nb", "4i", 0.1818, 0, 0.9032], ["Nb", "4i", 0.4569, 0, 0.2809], ["Pd", "4i", 0.0997, 0, 0.4456]], "relaxed_in": "r²SCAN", "starting_structure": "a calculated one from the Alexandria database"}, "ground_state": {"method": "r²SCAN", "program": "our DFT code", "energy_above_hull_meV_per_atom": 53, "magnetic_order": "none"}, "run_times": {"this_property": ["Our DFT code, r²SCAN single point with Bader charges (11 atoms, 450 k-points): 18 s on 16 vCPUs (AMD EPYC)."]}}